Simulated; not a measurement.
{"formula": "NaCHN4·H2O", "space_group": "Pmma", "property": "orbital make-up of the electronic states", "method": {"name": "r²SCAN+rVV10, with Löwdin's projections of the states", "program": "our DFT code", "known_error": "In our tests on 61 crystals, our DFT code and VASP agreed within 0.05 eV on a centre and 1 point on a share nine times in ten, but another choice of orbitals often changes a share by 10 to 60% of itself, and typically moves a centre by 0.1 eV, or by 0.3 for an early metal's d and 0.7 for a metal's p."}, "notes": ["Our DFT code projects the states on free atoms' orbitals, made orthogonal by Löwdin's method, and our own script averages over energy, so counts and shares are approximate.", "A shell's centre is the mean energy of the middle 80% of its filled states, over all its element's atoms, and its marks are the means around their 10% and 90% points. Its count includes its share of the bonds, so a formally empty shell has one too.", "What a shell has below the lowest energy that is counted, as in the 2s bands of N, O and F, is left out, so its count can be short.", "Energies are from the valence-band top, and states are counted down to −12 eV. A shell may have gaps between its marks, so its centre is a mean and needn't be a level. Weight in a distant band can pull a mark far out, and the centre too.", "The shares of the highest filled and the lowest empty state are means over any states that are degenerate with them. Those within 0.3 eV can differ, since a flatter band nearby can outweigh that state.", "The rest of the states lies in shells that aren't named, such as most elements' outer s, or in no orbital, as between the atoms. Most metals' empty p shells aren't projected on, so their neighbours' counts and shares take in part of that weight.", "The remaining notes are on the crystal's structure and ground state.", "The gap in r²SCAN+rVV10 is typically 20 to 30% too narrow, by our tests."], "structure": {"cell": {"a": 6.236, "b": 5.798, "c": 5.548}, "sites": [["Na", "2a", 0, 0, 0], ["C", "2f", 0.25, 0.5, 0.006], ["O", "2e", 0.25, 0, 0.6819], ["N", "4k", 0.25, 0.31, 0.1411], ["N", "4k", 0.25, 0.3877, 0.3692], ["H", "2f", 0.25, 0.5, 0.8111], ["H", "4k", 0.25, 0.1356, 0.5757]], "relaxed_in": "r²SCAN+rVV10", "starting_structure": "a measured one from the Crystallography Open Database"}, "values": {"filled_shells": {"C 2p": {"electrons_per_atom": 2.6, "centre_eV": -4.79, "lower_mark_eV": -9.7, "upper_mark_eV": -0.6}, "O 2p": {"electrons_per_atom": 5.1, "centre_eV": -3.05, "lower_mark_eV": -6.8, "upper_mark_eV": -0.9}, "N 2p": {"electrons_per_atom": 3.4, "centre_eV": -3.18, "lower_mark_eV": -9.4, "upper_mark_eV": -0.7}, "H 1s": {"electrons_per_atom": 0.5, "centre_eV": -6.07, "lower_mark_eV": -9.0, "upper_mark_eV": -3.4}}, "shares_within_0.3_eV_of_the_valence_band_top_percent": {"N 2p": 65, "C 2p": 34, "O 2p": 1, "the rest": 1}, "shares_within_0.3_eV_of_the_conduction_band_bottom_percent": {"N 2p": 95, "the rest": 5}, "shares_of_the_highest_filled_state_percent": {"N 2p": 66, "C 2p": 34}, "shares_of_the_lowest_empty_state_percent": {"N 2p": 94, "the rest": 6}}, "ground_state": {"method": "r²SCAN+rVV10", "program": "our DFT code", "energy_above_hull_meV_per_atom": 197, "magnetic_order": "none"}, "notes_on_the_results": {"notes": ["The remaining notes are on the crystal's structure and ground state.", "Its volume ends 6% smaller than in the measured structure from which it began. The calculation leaves out thermal and zero-point expansion."]}, "run_times": {"this_property": ["Our DFT code, r²SCAN+rVV10 single point with density of states (20 atoms, 100 k-points, 900-point k-mesh for the density of states): 23 s on 16 vCPUs (AMD EPYC)."]}}